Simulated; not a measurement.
{"property": "capture of carriers at a defect's level", "host": "β-Si₃N₄", "formula": "Si3N4", "space_group": "P6_3/m", "defect": "Ta on a site of Si", "symbol": "Ta_Si", "level": "(-1/-2)", "series": ["Capture at the levels of Ta_Si in β-Si₃N₄", "Capture at the (-1/-2) level of Ta_Si in β-Si₃N₄, alone and with a neighbouring defect", "Capture at the (-1/-2) level of defects on a site of Si in β-Si₃N₄", "Capture at the (-1/-2) level of Ta on a cation's site, in several hosts"], "method": "Every value is calculated by DFT, and not measured, in our plane-wave PAW DFT code. Each is under its method's name: the screened hybrid HSE06; DD-r²SCAN, which is r²SCAN with a share of 1/ε∞ = 0.248 of unscreened exact exchange; the middle-range hybrid HISS; or plain r²SCAN, whose gap is too narrow. The cell has 168 sites, on r²SCAN's lattice, with one mean-value k-point and smooth cutoffs centred on 480 eV (HSE06 and HISS) and 510 eV (DD-r²SCAN and r²SCAN). Each charge's start came from a search of many sites, shapes and spins in r²SCAN and HSE06. HSE06 relaxed those starts. To find two states that a downhill path joins, one charge's structure is then given the other charge and relaxed. Each method relaxed both states at those spins, and followed each along the line through the minima, with closed shells kept unpolarised. Lower electronic states were searched for at both minima's structures, and not at the other points. The points take a looser SCF tolerance than the default, which moved a test's energy by under 0.2 meV. Where the carrier leaves its orbital on the defect, the difference of the two curves is extended as a straight line. Levels have Kumagai and Oba's correction (Phys. Rev. B 89, 195205), and count from that method's own band edges. The ions beyond the cell are added, as a second vibration that a point charge displaces, to the relaxation energies, Huang–Rhys factors, light, barriers and cross-sections. Cross-sections follow Alkauskas, Yan and Van de Walle (Phys. Rev. B 90, 075202), on each method's anharmonic curves. All take HSE06's electron–phonon coupling with the bands within 26 meV of the edge, uncorrected for the cell's charge, and a point charge's Sommerfeld factor at HSE06's harmonic mean mass. That analysis is by our own code. There is no spin–orbit coupling, dispersion term, vibrational entropy or narrowing of the gap by vibrations.", "lab_check": {"result": "This kind missed most of the marks that were set before it was compared with measurements. Only its levels passed. The figures are HSE06's, mostly for Si, Ge and GaN, and no gate oxide or silicon nitride was checked.", "levels": "Passed in HSE06 and DD-r²SCAN, and missed in the other two. 55 of 57 were found, and missed by 0.13 eV on average (10% of the gap), and by up to 0.67. DD-r²SCAN's missed by 0.13, HISS's by 0.18 and r²SCAN's by 0.28. Differences within a host missed by 0.14 eV, which is 90% of their mean size, though those over 0.2 eV had the right sign in 93% of pairs. The only three in oxides (Ga₂O₃ and ZnO) were all about 0.4 eV too shallow (34 to 71% of their depth). HSE06's gaps of GaN and AlN are 8% too narrow, and the other hybrids' 5 to 16% too wide. Oxides' gaps may be further off.", "relaxation_energies": "Missed. 20 were too large by 0.17 eV on average (53% of the measured mean), as an offset and not a factor, and the other hybrids' were larger still. In GaN about 0.07 eV of that comes from how the measured ones are defined. Changes within a host were good to 28%, and those over 0.1 eV had the right sign in 96% of pairs. Ten phonon energies were 37% too low, largely as they leave out the ions beyond the cell.", "light": "Missed. All 16 energies were too low, by 0.45 eV on average (17%; DD-r²SCAN's missed by 12% and HISS's by 11%) and by up to 1.3 in ZnO, though changes over 0.2 eV within a host all had the right sign. Ten widths in GaN were within 11% on average, but their order was unreliable.", "cross_sections": "Missed badly. 30 of 44 got a value. The 16 that release under three times their relaxation energy were off by a median factor of 10, and by up to 10⁵. The other 14 were off by a median factor of about 6,000, and by up to 10¹⁰ or more, nearly all too low, as were all 7 at attractive centres.", "barriers": "Missed. The cross-sections' own had a value for only 11, which missed by 0.02 eV on average, or as much as their size. Of the 16 classical barriers on the curves, 8 were under 0.1 eV, and the rest were 0.12 to 2.3 eV. So a high barrier or a small cross-section here doesn't show that the real capture is slow."}, "known_error": "A random sample, of 69 levels of 25 defects, was repeated in HSE06 in a cell about twice as large, at one k-point. In gaps over 2 eV the levels moved by 0.3% of the gap on average, the relaxation energies by 1.5% of their mean and the barriers by 5% of theirs. In narrower gaps those were 1.3%, 7% and 27%, the last mostly in a few cases. Cross-sections typically moved under twofold, but at worst by over 10⁵ (in Ge). By the later, fuller set of those repeats, about one in nine distances between the minima, and one in seven Huang–Rhys factors, moved by 10% or more. Searching 26 crossings in all coordinates changed their barriers by about 20% of their mean, and lowered 5 by over 0.1 eV. In a small cell, VASP's HSE06 repeated 172 sums of the two relaxation energies to 0.3% of their mean in the wider gaps, and to 0.5% in the narrower. In one more it ended in another electronic state, and was 55% higher. A barrier that rests on an extended curve is rough. Searching 47 defects again, with three times the random moves, found a state that was over 0.1 eV lower at 5 of their 154 stable charges (3%), all in oxides.", "definitions": "Q is the mass-weighted distance along the straight line from the higher charge's minimum (x = 0) to the lower's (x = 1). A charge's relaxation energy is its energy at the other's structure above its own minimum. Its phonon energy is from the cell's curvature along Q about that minimum, and its Huang–Rhys factor counts the phonons in its relaxation. A barrier on the curves is the least classical energy at which the two states meet, with the carrier at its band's edge. Tunnelling or a crossing off the line can make a real activation energy far lower, and a repulsive centre's field adds to it. Marcus's is (released − λ)²/4λ, for the mean relaxation energy λ, where the two are within twofold. A capture is inverted if it releases more than the final charge's relaxation energy. Light's energies are vertical ones, between the level and that band's edge. They're given where they lie in the gap and both charges keep the carrier on the defect, and don't show that it glows. A width is at half height, for a Gaussian. It takes one vibration along the line for all those in the cell, and so is narrower than they would give wherever soft and stiff ones both take part. A cross-section is for direct capture by many phonons alone, into one final structure, and is the coefficient over √(3kT/m), with the density-of-states mass. It leaves out capture through excited or hydrogen-like states, other vibrations, Auger capture and light, so a real one can be far larger. The carrier is taken to be in its band, though many oxides trap holes by themselves. A host's atom between the sites, with an empty site beside it, has sometimes just swung aside by about 1 Å, with its bonds whole. A small v is a vacancy.", "notes_with_values_in_HSE06_unless_they_name_another_method": ["Some of these results are doubtful; see the notes after them."], "band_gap_eV": {"HSE06": 5.77, "DD-r²SCAN": 6.95, "HISS": 6.62, "r²SCAN": 4.99}, "level_above_valence_band_eV": {"HSE06": 5.08, "DD-r²SCAN": 5.7, "HISS": 5.69, "r²SCAN": 4.48}, "distance_between_the_minima_u½Å": {"HSE06": 1.88, "DD-r²SCAN": 1.84, "HISS": 1.76, "r²SCAN": 1.98}, "longest_move_of_an_atom_Å": {"HSE06": 0.19, "DD-r²SCAN": 0.18, "HISS": 0.17, "r²SCAN": 0.2}, "part_of_each_relaxation_energy_from_ions_beyond_the_cell_eV": 0.21, "states": [{"charge": -1, "net_spin_μB": 0, "structure_in_HSE06": "One Ta lies 0.36 Å from a 4-fold site of Si, with 5 N at 1.94 to 2.65 Å.", "relaxation_energy_eV": {"HSE06": 0.77, "DD-r²SCAN": 0.81, "HISS": 0.82, "r²SCAN": 0.75}, "phonon_energy_meV": {"HSE06": 36, "DD-r²SCAN": 38, "HISS": 40, "r²SCAN": 34}, "Huang_Rhys_factor": {"HSE06": 17.0, "DD-r²SCAN": 17.0, "HISS": 17.0, "r²SCAN": 18.0}}, {"charge": -2, "net_spin_μB": 1, "structure_in_HSE06": "One Ta lies 0.42 Å from a 4-fold site of Si, with 5 N at 1.99 to 2.60 Å.", "relaxation_energy_eV": {"HSE06": 0.74, "DD-r²SCAN": 0.78, "HISS": 0.8, "r²SCAN": 0.72}, "phonon_energy_meV": {"HSE06": 37, "DD-r²SCAN": 39, "HISS": 41, "r²SCAN": 34}, "Huang_Rhys_factor": {"HSE06": 16.0, "DD-r²SCAN": 16.0, "HISS": 16.0, "r²SCAN": 16.0}}], "electron_capture": {"reaction": "Ta_Si(-1) + e⁻ → Ta_Si(-2)", "centre": "repulsive", "energy_released_eV": {"HSE06": 0.69, "DD-r²SCAN": 1.25, "HISS": 0.94, "r²SCAN": 0.51}, "barrier_on_the_curves_eV": {"HSE06": 0.0, "DD-r²SCAN": 0.08, "HISS": 0.01, "r²SCAN": 0.02}, "Marcus's_barrier_eV": {"HSE06": 0.0, "DD-r²SCAN": 0.07, "HISS": 0.01, "r²SCAN": 0.02}, "emitted_light_eV": {"DD-r²SCAN": 0.47, "HISS": 0.14}, "absorbed_light_that_frees_the_carrier_eV": {"HSE06": 1.46, "DD-r²SCAN": 2.06, "HISS": 1.76, "r²SCAN": 1.26}, "doubts_on_the_cross_section": "The coupling along the line is very weak, as it is where symmetry forbids it, so other vibrations, or a band just past the edge, may carry the capture.", "direct_multiphonon_cross_section_at_300_K_cm²": {"HSE06": 3.3e-20, "DD-r²SCAN": 6.8e-21, "HISS": 2.5e-20, "r²SCAN": 2.2e-20}, "its_range_among_the_hybrids_in_decades": 0.7, "in_HSE06": {"coupling_eV_per_u½Å": 0.0015, "coupling_taken_at": "Ta_Si(-2)", "Sommerfeld_factor_at_300_K": 0.0019, "coefficient_at_300_K_cm³_per_s": 4.5e-13, "cross_section_cm²": {"150 K": 5.5e-21, "450 K": 6.8e-20}, "its_activation_energy_near_300_K_eV": 0.05}}, "hole_capture": {"reaction": "Ta_Si(-2) + h⁺ → Ta_Si(-1)", "centre": "attractive", "energy_released_eV": {"HSE06": 5.08, "DD-r²SCAN": 5.7, "HISS": 5.69, "r²SCAN": 4.48}, "barrier_on_the_curves_eV": {"HSE06": "over 2.5", "DD-r²SCAN": "over 2.5", "HISS": "over 2.5", "r²SCAN": "over 2.5"}, "Marcus's_barrier_eV": {"HSE06": "over 2.5", "DD-r²SCAN": "over 2.5", "HISS": "over 2.5", "r²SCAN": "over 2.5"}, "emitted_light_eV": {"HSE06": 4.3, "DD-r²SCAN": 4.89, "HISS": 4.86, "r²SCAN": 3.73}, "its_width_at_0_K_eV": {"HSE06": 0.52, "DD-r²SCAN": 0.53, "HISS": 0.54, "r²SCAN": 0.5}, "absorbed_light_that_frees_the_carrier_eV": {"DD-r²SCAN": 6.48, "HISS": 6.48}, "doubts_on_the_cross_section": "In HSE06 the capture releases over three times its relaxation energy, where one vibration gives far too little, and other routes usually take over. An attractive centre often captures much faster through its hydrogen-like states.", "direct_multiphonon_cross_section_at_300_K_cm²": {"HSE06": "under 1e-24", "DD-r²SCAN": "under 1e-24", "HISS": "under 1e-24", "r²SCAN": "under 1e-24"}, "in_HSE06": {"coupling_eV_per_u½Å": 0.038, "coupling_taken_at": "Ta_Si(-1)", "Sommerfeld_factor_at_300_K": 41.0}}, "agreement_between_methods": {"the_level_lies": {"in the gap's upper half": "HSE06, DD-r²SCAN, HISS and r²SCAN"}, "the_lower_barrier_on_the_curves_is": {"the electron's": "HSE06, DD-r²SCAN, HISS and r²SCAN"}, "the_electron's_capture_is": {"not inverted": "HSE06 and r²SCAN", "inverted": "DD-r²SCAN and HISS"}, "the_hole's_capture_is": {"inverted": "HSE06, DD-r²SCAN, HISS and r²SCAN"}, "range_of_λ_among_the_hybrids_as_percent_of_its_mean": 7}, "atoms_in_HSE06": {"orbital_that_takes_the_carrier": "By Löwdin's projections at x = 0.5 and one k-point, which can make like atoms differ, it has 71% on Ta1 (mostly d), 6% on N1 (mostly p) and 6% on N2 (mostly p), and 1% on the half of the atoms that is furthest from the defect.", "bonds_and_near_distances_that_change_most_Å_from_-1_to_-2": ["N1–Ta1 1.943 → 2.011", "N4–Ta1 2.078 → 2.144", "N2–Ta1 1.944 → 2.009", "N7–Si2 1.830 → 1.895", "Si1–N6 1.831 → 1.893", "N5–Ta1 2.649 → 2.605"], "columns": "atom | place at x = 0, in Å from the defect's middle | move to x = 1, in Å | moments at x = 0 and 1, in μB | Bader charges likewise", "nearest_atoms": ["Ta1 | 0.00 0.00 0.00 | -0.04 0.08 0.00 | 0.00 0.66 | 2.01 1.77", "N1 | -0.50 -0.58 1.78 | 0.09 -0.17 0.01 | 0.00 0.05 | -2.23 -2.28", "N2 | -0.50 -0.58 -1.79 | 0.08 -0.16 -0.01 | 0.00 0.05 | -2.23 -2.27", "N3 | 0.57 1.90 -0.01 | 0.02 0.06 0.00 | 0.00 0.01 | -2.20 -2.25", "N4 | 1.92 -0.81 0.00 | 0.02 0.05 0.00 | 0.00 0.02 | -2.22 -2.25", "N5 | -2.11 1.60 0.00 | -0.02 0.03 0.00 | 0.00 0.01 | -2.37 -2.40", "Si1 | -1.85 -1.51 -1.36 | 0.01 0.02 0.05 | 0.00 0.00 | 3.08 2.95", "Si2 | -1.85 -1.51 1.36 | 0.02 0.02 -0.05 | 0.00 0.00 | 3.08 2.94", "N6 | -1.88 -2.52 -2.89 | -0.04 -0.01 0.00 | 0.00 0.00 | -2.37 -2.37", "N7 | -1.88 -2.52 2.89 | -0.05 -0.01 0.00 | 0.00 0.00 | -2.37 -2.37"]}, "curves_in_HSE06": {"columns": "x | Q in u½Å | the cell's energy in eV above its own minimum, of Ta_Si(-1) | of Ta_Si(-2). Brackets mark a point that the curve leaves out, as one charge's electrons are changing their state there or before it, and a dash one that wasn't obtained.", "points": ["-2.14 | -4.03 | 2.617 | –", "-1.59 | -2.99 | 1.410 | –", "-1.04 | -1.97 | 0.602 | (1.895)", "-0.50 | -0.94 | 0.138 | 1.133", "0.00 | 0.00 | 0.000 | 0.530", "0.25 | 0.47 | 0.035 | 0.304", "0.50 | 0.94 | 0.139 | 0.138", "0.75 | 1.41 | 0.316 | 0.035", "1.00 | 1.88 | 0.565 | 0.000", "1.50 | 2.83 | 1.287 | 0.147", "2.01 | 3.79 | 2.323 | 0.606", "2.53 | 4.76 | 3.683 | 1.402", "3.07 | 5.78 | 5.429 | 2.598"]}, "host_crystal": {"primitive_cell_Å": ["0.0000 0.0000 -2.9061", "3.8027 -6.5865 0.0000", "-7.6055 0.0000 0.0000"], "supercell_matrix": [[0, 2, 1], [0, 1, -1], [-4, -1, 0]], "nearest_image_Å": 13.2, "means_over_directions_in_r²SCAN": {"optical_permittivity": 4.02, "static_permittivity": 7.75, "mean_longitudinal_optical_phonon_meV": 130}, "masses_of_one_band_and_valley_in_HSE06": {"electron": {"density_of_states": 0.71, "harmonic_mean": 0.47}, "hole": {"density_of_states": 1.0, "harmonic_mean": 0.96}}}, "notes_on_the_results": {"notes_with_values_in_HSE06_unless_they_name_another_method": ["In the search for starts Ta_Si(-1) had another spin within 0.1 eV, so its spin is undecided."]}, "run_times": ["HSE06 relaxation and search for lower electronic states in our DFT code, 3 runs (168 atoms): 23 to 25 s each on one H200.", "HSE06 in our DFT code: both charges' relaxations, the points of both curves, and the searches for lower electronic states (168 atoms): 168 s on one H200.", "HSE06 relaxation of the perfect supercell, and band edges in the primitive cell, in our DFT code (168 atoms): 27 s on one H200.", "HSE06 electron–phonon couplings with the band edges in our DFT code (168 atoms): 95 s on one H200.", "DD-r²SCAN in our DFT code: both charges' relaxations, the points of both curves, and the searches for lower electronic states (168 atoms): 176 s on one H200.", "DD-r²SCAN relaxation of the perfect supercell, and band edges in the primitive cell, in our DFT code (168 atoms): 17 s on one H200.", "HISS in our DFT code: both charges' relaxations, the points of both curves, and the searches for lower electronic states (168 atoms): 230 s on one H200.", "HISS relaxation of the perfect supercell, and band edges in the primitive cell, in our DFT code (168 atoms): 37 s on one H200.", "r²SCAN in our DFT code: both charges' relaxations, the points of both curves, and the searches for lower electronic states (168 atoms): 560 s on 32 vCPUs (Intel Xeon).", "r²SCAN relaxation of the perfect supercell, and band edges in the primitive cell, in our DFT code (168 atoms): 12 s on 32 vCPUs (AMD EPYC)."]}